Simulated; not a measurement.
{"formula": "LiSr2TcO6", "space_group": "P2_1/c", "property": "orbital make-up of the electronic states", "method": {"name": "r²SCAN, with Löwdin's projections of the states", "program": "our DFT code", "known_error": "In our tests on 61 crystals, our DFT code and VASP agreed within 0.05 eV on a centre and 1 point on a share nine times in ten, but another choice of orbitals often changes a share by 10 to 60% of itself, and typically moves a centre by 0.1 eV, or by 0.3 for an early metal's d and 0.7 for a metal's p."}, "notes": ["Our DFT code projects the states on free atoms' orbitals, made orthogonal by Löwdin's method, and our own script averages over energy, so counts and shares are approximate.", "A shell's centre is the mean energy of the middle 80% of its filled states, over all its element's atoms, and its marks are the means around their 10% and 90% points. Its count includes its share of the bonds, so a formally empty shell has one too.", "What a shell has below the lowest energy that is counted, as in the 2s bands of N, O and F, is left out, so its count can be short.", "Energies are from the valence-band top, and states are counted down to −12 eV. A shell may have gaps between its marks, so its centre is a mean and needn't be a level. Weight in a distant band can pull a mark far out, and the centre too.", "The shares of the highest filled and the lowest empty state are means over any states that are degenerate with them. Those within 0.3 eV can differ, since a flatter band nearby can outweigh that state.", "The rest of the states lies in shells that aren't named, such as most elements' outer s, or in no orbital, as between the atoms. Most metals' empty p shells aren't projected on, so their neighbours' counts and shares take in part of that weight.", "The empty d shell of Sr is projected on for the shares, and not for the counts.", "The d shell of Sr is wide enough to take in part of the neighbours' states, so its weight in the filled states can be too high.", "The remaining notes are on the crystal's structure and ground state.", "The gap in r²SCAN is typically 20 to 30% too narrow, by our tests."], "values": {"filled_shells": {"Tc 4d": {"electrons_per_atom": 4.2, "centre_eV": -4.82, "lower_mark_eV": -5.2, "upper_mark_eV": -4.3}, "O 2p": {"electrons_per_atom": 5.0, "centre_eV": -1.91, "lower_mark_eV": -4.8, "upper_mark_eV": -0.3}}, "shares_within_0.3_eV_of_the_valence_band_top_percent": {"O 2p": 96, "Sr 4d": 2, "the rest": 1}, "shares_within_0.3_eV_of_the_conduction_band_bottom_percent": {"Tc 4d": 56, "O 2p": 33, "Sr 4d": 7, "the rest": 4}, "shares_of_the_highest_filled_state_percent": {"O 2p": 97, "Sr 4d": 2, "the rest": 1}, "shares_of_the_lowest_empty_state_percent": {"Tc 4d": 60, "O 2p": 27, "Sr 4d": 9, "the rest": 4}}, "structure": {"cell": {"a": 5.572, "b": 5.535, "c": 9.603, "beta": 125.4}, "sites": [["Li", "2a", 0, 0, 0], ["Sr", "4e", 0.2512, 0.0165, 0.7492], ["Tc", "2d", 0.5, 0, 0.5], ["O", "4e", 0.2159, 0.0043, 0.2636], ["O", "4e", 0.2691, 0.7166, 0.0247], ["O", "4e", 0.3103, 0.2417, 0.0246]], "relaxed_in": "r²SCAN", "starting_structure": "a calculated one from the Alexandria database"}, "ground_state": {"method": "r²SCAN", "program": "our DFT code", "energy_above_hull_meV_per_atom": 0, "magnetic_order": "none"}, "run_times": {"this_property": ["Our DFT code, r²SCAN single point with density of states, 2 runs (20 atoms, 100 k-points, 700-point k-mesh for the density of states): 46 to 56 s each on 16 vCPUs (Intel Xeon).", "Of these, the runs added for the analysis of the shells (methods run: r²SCAN) used 15 vCPU-minutes.", "Of these, the runs added for the analysis of the band edges (methods run: r²SCAN) used 12 vCPU-minutes.", "A calculation may also rest on runs that weren't added for it."]}}